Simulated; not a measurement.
{"formula": "Sr2AuZn4Ga3", "space_group": "P-4m2", "property": "plasma frequency and Fermi velocity", "method": {"name": "r²SCAN", "program": "The DFT code and BoltzTraP2 26.3.1", "known_error": "In our tests on 28 metals, its plasma frequencies missed the measured ones by 13% in the median and were mostly too high, most of all in the magnets Fe and FeSn, at 1.7 and 2.6 times the measured."}, "notes": ["BoltzTraP2 interpolated the bands from 654 irreducible k-points. The sums over the Fermi surface are at 300 K, without spin–orbit coupling. The plasma frequency is Drude's, unscreened. All electrons are taken to have one mean free path λ, which isn't calculated. Correlations that make electrons heavier are left out."], "values": {"plasma_frequency_eV": 5.18, "rms_fermi_velocity_1e5_m_per_s": 6.77, "resistivity_times_mean_free_path_1e-16_ohm_m2": 14.0, "lowest_plasma_frequency_eV": 4.16, "highest_plasma_frequency_eV": 5.62, "resistivity_times_mean_free_path_along_best_axis_1e-16_ohm_m2": 11.8, "resistivity_times_mean_free_path_along_worst_axis_1e-16_ohm_m2": 22.1}, "structure": {"cell": {"a": 4.4, "c": 10.558}, "sites": [["Sr", "2g", 0, 0.5, 0.2504], ["Au", "1a", 0, 0, 0], ["Zn", "1c", 0.5, 0.5, 0.5], ["Zn", "1d", 0, 0, 0.5], ["Zn", "2g", 0, 0.5, 0.869], ["Ga", "1b", 0.5, 0.5, 0], ["Ga", "2g", 0, 0.5, 0.6292]], "relaxed_in": "r²SCAN", "starting_structure": "a calculated one from the Alexandria database"}, "ground_state": {"method": "r²SCAN", "program": "dft", "energy_above_hull_meV_per_atom": 39, "magnetic_order": "none"}, "notes_on_the_results": {"notes": ["The plasma frequency is 5.62 eV in the ab plane and 4.16 along c, with a root mean square of 5.18. On their own k-mesh, these sums have 0.46 states per eV and atom at the Fermi level.", "The resistivity times λ is 11.8 × 10⁻¹⁶ Ω m² in the ab plane and 22.1 along c, with a harmonic mean of 14.0."]}, "run_times": {"this_property": ["r²SCAN single point with band energies (10 atoms, 256 k-points, bands at 50 k-points): 28 s on 4 vCPUs (AMD EPYC).", "r²SCAN single point with band energies, 6 runs (10 atoms, 256 k-points): from 13 s (bands at 105 k-points) to 36 s (bands at 320 k-points) on 16 vCPUs (AMD EPYC), summing to 2.5 min.", "BoltzTraP2, band interpolation and Boltzmann transport, 4 runs (10 atoms, 6 bands): from 6 s (50 irreducible k-points) to 10 s (654 irreducible k-points) on 4 vCPUs (AMD EPYC), summing to 30 s.", "Together these used 44 vCPU-minutes."]}}